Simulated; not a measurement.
{"formula": "Fe2O2(TeO3)", "space_group": "P2_1/c", "property": "vacancy", "of": {"defect": "O vacancy", "site": ["O", "4e", 0.2321, 0.1056, 0.6851], "charge": 0}, "method": {"name": "r²SCAN+U (U = 2.5 eV on Fe) supercell, relaxed in a fixed cell", "program": "dft", "known_error": ""}, "notes": ["It is in an antiferromagnetic supercell of 128 atoms that repeats every 11.8 Å.", "With a U, the energy of elemental O has a shift that is fitted to measured formation enthalpies.", "In the compound the chemical potential of O is at most its element's, and wherever it is lower, the vacancy costs less by as much.", "Only the neutral defect was calculated, though in a crystal with a gap a charged one may cost less.", "An element's sites are numbered in the order in which the structure lists them.", "The values leave out spin–orbit coupling.", "The remaining notes are on the crystal's structure and ground state.", "In our tests on oxides, the gap in r²SCAN with a U missed measured ones by 0.5 eV on average, and was about as often too wide as too narrow.", "r²SCAN+U can choose the wrong magnetic order, or give one to a crystal that really has none."], "caution": "Some of these results are doubtful; see the notes after them.", "structure": {"cell": {"a": 7.699, "b": 4.955, "c": 10.878, "beta": 103.07}, "sites": [["Fe", "4e", 0.0322, 0.0634, 0.3675], ["Fe", "4e", 0.1838, 0.04, 0.0928], ["Te", "4e", 0.3582, 0.5513, 0.3359], ["O", "4e", 0.0519, 0.7505, 0.4847], ["O", "4e", 0.0945, 0.625, 0.7308], ["O", "4e", 0.2321, 0.1056, 0.6851], ["O", "4e", 0.2594, 0.2078, 0.9362], ["O", "4e", 0.4233, 0.6293, 0.6576]], "relaxed_in": "r²SCAN+U (U = 2.5 eV on Fe)", "starting_structure": "a calculated one from the Materials Project"}, "values": {"formation_energy_with_its_atom_put_in_its_element_eV": 3.09, "element_as": "O₂'s fitted energy", "change_of_net_moment_muB": 0.0}, "ground_state": {"method": "r²SCAN+U", "program": "dft", "energy_above_hull_meV_per_atom": 1, "magnetic_order": "antiferromagnetic"}, "notes_on_the_results": {"notes": ["Of the sites that DFT relaxed, the cheapest is O3.", "Relaxing moves the nearest atoms: 1 Te by 0.28 Å inwards; 2 Fe by 0.01 to 0.19 Å outwards.", "The crystal's gap in r²SCAN+U is 2.45 eV, and the vacancy leaves 2.0 electrons in it, about 0.8 eV above the valence band.", "Taken as a simple anion's, the vacancy frees two electrons. A U can hold them on single atoms, so relaxations were started with them on chosen atoms, and with none chosen. In the lowest, no single atom with a U takes up much of them. Every start ended in that state. Other placements may be lower.", "A learned potential (PET-OMat) gave DFT its first guesses, and found no other low minimum by pushing the atoms around this vacancy. Also relaxed: O5 from its first guess, 0.33 eV higher (its largest move is Te's 0.25 Å and its highest filled level lies about 1.1 eV above the valence band); O1, 0.58 eV higher (its largest move is Fe's 0.20 Å and its highest filled level lies about 1.0 eV above the valence band); O4, 0.64 eV higher (its largest move is Te's 0.50 Å, its shortest new contact is O–Te at 1.95 Å and its highest filled level lies about 1.3 eV above the valence band); O2, 0.69 eV higher; O5 from a pushed guess, 0.70 eV higher."]}, "run_times": {"this_property": ["The learned potential PET-OMat, relaxations of a supercell with a vacancy (127 atoms, 5 defect positions): 3.0 min on 16 vCPUs (AMD EPYC).", "r²SCAN+U relaxation in a fixed cell, 19 runs (4 k-points, spin-polarised): from 1.9 min (128 atoms, 5 steps) to 17 min (127 atoms, 15 steps) on 16 vCPUs, summing to 1.9 h.", "r²SCAN+U single point (32 atoms, 16 k-points, spin-polarised): 39 s on 4 vCPUs (AMD EPYC).", "r²SCAN+U single point, 2 runs (spin-polarised): 22 s (32 atoms, 48 k-points) and 3.1 min (127 atoms, 12 k-points) on 16 vCPUs (AMD EPYC).", "Together these used 32 vCPU-hours.", "Its runs, timed or not, include those on the perfect crystal, but not any shared ones behind its element's energy."]}}